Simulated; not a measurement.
{"material": "amorphous SiO₂/largely crystalline HfO₂ with an oxide layer of 75% Mg and 25% Y", "family": "dipole layers between amorphous silica and largely crystalline hafnia", "design": {"dopant": "Mg", "codopant": "Y", "share": 25}, "added_cations_1e14_per_cm2": {"Mg": 5.44, "Y": 1.81}, "method": "Learned potentials made this structure. NEP89 quenched the two films, and PET-MAD relaxed them, and then, with every mass set to 25 u, melted the middle of the stack at 5000 K, held it at 3200 K for 4.5 ps, cooled it to 1400 K in 9 ps and then to 100 K, and relaxed it. r²SCAN at 500 eV (PAW, Γ point, dipole correction) then relaxed it for up to 12 steps, towards 0.12 eV/Å. Atoms tagged 0 stayed where the potentials put them, and those tagged 2 moved as one body. The undoped stacks' and crystalline oxides' values were calculated beforehand in the DFT code, with the same PAW files. A threshold shift is the vacuum step of a blank, which is the same stack with a layer of HfO₂, less this stack's.", "check_against_measurements": "This method missed its check: for six elements, differences between mean shifts were 0.32 V off, where 0.25 was allowed and predicting no change gives 0.44. That supports a large change's direction, and not its size. The other quantities are unchecked. Measured with Y alone, in other stacks: −0.14 V for 0.1 nm of its oxide, and −0.22 V for 0.7 nm (Zheng et al., IEEE Transactions on Electron Devices, 2022).", "limits": "There is no silicon channel, gate metal or fixed charge, and the layer was put at the interface by hand. The potentials have no explicit long-range electrostatics. PET-MAD's energies favour large dipoles more than r²SCAN's do, so it probably exaggerates differences between layers. The slab's free faces can set its gap. The melt's height is fixed by an assumed volume for each oxide, which the added thickness mostly repeats.", "note": "This is one small glass. Its step scatters from glass to glass by 0.6 to 1.2 V, depending on the layer, so only the mean of many is a prediction. A state's shares are as the DFT code divides it among the atoms, and another division would give other shares.", "zero_of_the_shifts": "The blank only adds HfO₂ to HfO₂, which should shift nothing, yet its vacuum step lies 0.26 ± 0.05 V from that of the stack with no layer, for an unknown cause. So the zero of these shifts is unsure by about that much, and those from the blank were mostly more negative than the measured ones.", "threshold_shift_of_all_cells_V": {"mean": -0.3, "standard_error": 0.068, "cells": 128, "mean_from_the_stack_with_no_layer": -0.035}, "r2SCAN": {"vacuum_step_hafnia_less_silica_eV": -2.641, "slab_gap_eV": 3.801, "highest_filled_state_shares": {"Si": 0.04, "O": 0.95, "Hf": 0.0, "Mg": 0.01, "Y": 0.0}, "lowest_empty_state_shares": {"Si": 0.0, "O": 0.4, "Hf": 0.59, "Mg": 0.0, "Y": 0.0}, "threshold_shift_V": 0.709, "largest_force_left_eV_per_angstrom": 0.072, "dopants": {"Mg": {"effective_coordination_number": 4.06, "oxygen_bond_angstrom": 2.01, "share_of_its_oxygens_on_Si": 0.58, "share_of_its_oxygens_on_Hf": 0.53}, "Y": {"effective_coordination_number": 6.01, "oxygen_bond_angstrom": 2.32, "share_of_its_oxygens_on_Si": 0.5, "share_of_its_oxygens_on_Hf": 0.58}}, "Si_O_Si_bridges": 39, "oxygens_on_one_Si": 18, "O_O_bonds": 0}, "structure_from_the_learned_potentials": {"cell_angstrom": [10.5, 10.5, 28.0], "elements": "Si O O O O Si Si O O O Si O Si O O Si Si O Si Si O O O O O O O Si O O Si O O O O O O O Si O Si Si O O Si O Si O O O O Si O O O O Si O O O Si O O Si O O Si O O Si Si Si O Hf Hf O O O O O O O O Hf O Hf O O O O O Hf O Hf O Hf O O O O O Hf Hf O O Hf Hf O O O O O Hf Hf O O O O Hf Hf O O O O Hf Hf O O O O Hf Hf O O Hf Hf O Hf Hf O O O Hf O O Mg O Mg Mg O O Mg Mg O Mg O Y O O Y O", "tags": "00000101101101110010101010110010110000110110010101101101111000011010010022122212111111222121212112212111221211122211112212211211122222211221221111111111111111111", "positions_angstrom": [[2.89, 8.423, 5.638], [7.888, 6.806, 5.986], [8.286, 2.009, 6.964], [9.665, 8.575, 5.49], [4.387, 8.602, 5.063], [4.681, 3.11, 11.393], [6.776, 9.222, 8.519], [3.379, 3.05, 10.442], [9.509, 3.932, 13.293], [8.072, 8.752, 7.656], [9.566, 10.445, 12.137], [9.414, 5.415, 10.941], [1.938, 3.24, 6.705], [5.84, 2.329, 10.513], [8.775, 2.228, 15.399], [8.514, 4.983, 9.641], [1.843, 8.073, 8.179], [3.144, 2.26, 6.225], [8.592, 7.453, 14.432], [1.388, 6.0, 6.18], [6.474, 8.239, 9.738], [4.971, 0.527, 5.473], [4.459, 6.572, 9.97], [1.742, 9.541, 5.281], [4.325, 2.088, 12.654], [8.966, 5.626, 8.174], [5.958, 7.198, 12.032], [5.372, 1.506, 13.715], [0.643, 9.047, 7.638], [0.4, 2.81, 6.401], [10.003, 2.187, 9.867], [2.182, 4.626, 5.942], [1.966, 9.158, 14.451], [8.04, 9.988, 12.376], [7.006, 9.18, 5.228], [5.868, 2.868, 5.917], [1.496, 6.551, 7.711], [10.315, 5.756, 5.882], [2.946, 6.749, 10.557], [7.05, 5.654, 10.001], [8.16, 8.385, 6.061], [5.997, 6.814, 10.456], [5.049, 4.53, 11.954], [10.125, 0.452, 6.01], [8.85, 5.644, 6.551], [0.776, 3.013, 10.456], [0.329, 9.528, 6.1], [2.188, 7.975, 9.732], [4.987, 1.571, 7.976], [8.841, 3.333, 9.586], [0.489, 6.165, 12.932], [9.874, 1.693, 6.982], [6.933, 0.368, 9.078], [7.338, 8.478, 14.466], [2.157, 7.042, 5.203], [3.643, 9.068, 17.1], [5.367, 5.142, 15.924], [2.141, 5.352, 10.296], [8.729, 6.624, 15.811], [5.635, 9.435, 7.393], [4.702, 1.822, 6.384], [6.578, 3.609, 8.278], [3.113, 8.473, 7.255], [9.625, 5.4, 12.567], [9.609, 1.139, 11.029], [1.97, 3.516, 8.29], [2.081, 3.788, 9.872], [10.328, 1.296, 8.467], [8.047, 4.34, 6.087], [6.189, 1.9, 9.008], [7.188, 3.207, 6.809], [5.518, 9.542, 5.779], [3.497, 2.096, 21.11], [10.496, 0.625, 22.503], [1.155, 8.039, 12.96], [6.993, 2.095, 21.114], [5.242, 4.582, 22.88], [5.248, 7.024, 22.93], [5.312, 6.011, 19.212], [5.249, 9.832, 22.876], [5.332, 0.702, 18.836], [6.37, 5.808, 17.053], [8.855, 8.687, 19.273], [3.467, 10.204, 18.826], [3.425, 1.275, 17.321], [10.376, 4.678, 18.81], [10.494, 4.623, 20.923], [10.491, 7.346, 21.117], [0.002, 9.874, 20.918], [8.719, 3.397, 19.248], [1.749, 9.829, 22.874], [5.094, 7.429, 17.633], [3.494, 4.624, 20.924], [3.682, 4.784, 18.798], [10.495, 2.098, 21.116], [6.911, 4.736, 18.802], [1.785, 8.8, 19.256], [3.495, 7.344, 21.12], [8.743, 4.583, 22.878], [10.417, 3.385, 17.256], [6.999, 7.342, 21.111], [1.471, 2.025, 17.289], [9.012, 7.389, 17.58], [0.045, 8.782, 17.134], [1.749, 1.771, 22.926], [3.498, 0.625, 22.501], [5.377, 2.092, 17.303], [8.741, 7.027, 22.937], [4.628, 6.484, 15.399], [7.025, 3.311, 17.315], [8.571, 5.873, 18.823], [3.501, 9.869, 20.919], [6.995, 5.876, 22.507], [8.743, 3.213, 21.405], [5.201, 3.372, 19.212], [9.948, 8.368, 14.308], [4.414, 4.082, 16.852], [1.618, 0.818, 18.943], [6.994, 0.627, 22.505], [8.744, 8.462, 21.402], [5.129, 8.73, 19.255], [1.742, 4.579, 22.878], [8.749, 9.836, 22.87], [10.372, 0.771, 17.063], [8.691, 2.11, 17.436], [1.744, 8.46, 21.402], [8.424, 6.334, 13.237], [7.041, 0.72, 16.92], [3.241, 6.459, 17.865], [5.243, 1.776, 22.933], [5.244, 3.215, 21.405], [5.248, 8.461, 21.403], [1.739, 7.021, 22.932], [6.996, 9.872, 20.922], [10.49, 5.875, 22.508], [7.009, 9.972, 18.738], [1.843, 3.746, 19.004], [1.746, 3.213, 21.403], [3.492, 5.874, 22.51], [0.348, 6.329, 17.907], [8.743, 1.775, 22.932], [6.996, 4.62, 20.923], [10.474, 10.04, 18.795], [1.609, 1.511, 15.338], [8.685, 0.674, 18.935], [5.28, 5.845, 13.311], [6.892, 1.951, 13.522], [0.332, 9.914, 15.311], [1.747, 7.667, 17.635], [9.943, 0.558, 13.666], [2.848, 7.292, 12.077], [10.431, 2.376, 14.266], [6.451, 8.92, 12.725], [0.168, 9.302, 11.8], [7.77, 3.557, 14.239], [4.906, 1.755, 15.28], [7.818, 0.26, 14.584], [6.127, 4.516, 14.664], [5.338, 10.346, 13.747], [3.444, 10.462, 15.307], [7.018, 8.382, 17.485]]}, "structure_after_r2SCAN": {"cell_angstrom": [10.5, 10.5, 28.0], "elements": "Si O O O O Si Si O O O Si O Si O O Si Si O Si Si O O O O O O O Si O O Si O O O O O O O Si O Si Si O O Si O Si O O O O Si O O O O Si O O O Si O O Si O O Si O O Si Si Si O Hf Hf O O O O O O O O Hf O Hf O O O O O Hf O Hf O Hf O O O O O Hf Hf O O Hf Hf O O O O O Hf Hf O O O O Hf Hf O O O O Hf Hf O O O O Hf Hf O O Hf Hf O Hf Hf O O O Hf O O Mg O Mg Mg O O Mg Mg O Mg O Y O O Y O", "tags": "00000101101101110010101010110010110000110110010101101101111000011010010022122212111111222121212112212111221211122211112212211211122222211221221111111111111111111", "positions_angstrom": [[2.89, 8.423, 5.638], [7.888, 6.806, 5.986], [8.286, 2.009, 6.964], [9.665, 8.575, 5.49], [4.387, 8.602, 5.063], [4.659, 3.05, 11.33], [6.776, 9.222, 8.519], [3.341, 2.892, 10.42], [9.698, 3.862, 13.131], [8.072, 8.752, 7.656], [9.747, 10.338, 11.986], [9.572, 5.384, 10.81], [1.938, 3.24, 6.705], [5.864, 2.33, 10.482], [8.979, 2.093, 15.17], [8.566, 4.946, 9.609], [1.843, 8.073, 8.179], [3.144, 2.26, 6.225], [8.748, 7.364, 14.234], [1.388, 6.0, 6.18], [6.522, 8.23, 9.747], [4.971, 0.527, 5.473], [4.547, 6.529, 9.829], [1.742, 9.541, 5.281], [4.427, 2.011, 12.603], [8.966, 5.626, 8.174], [6.009, 7.103, 11.964], [5.585, 1.386, 13.502], [0.643, 9.047, 7.638], [0.4, 2.81, 6.401], [10.024, 2.182, 9.847], [2.182, 4.626, 5.942], [2.141, 9.036, 14.285], [8.245, 9.823, 12.226], [7.006, 9.18, 5.228], [5.868, 2.868, 5.917], [1.496, 6.551, 7.711], [10.315, 5.756, 5.882], [3.061, 6.683, 10.473], [7.115, 5.597, 10.01], [8.16, 8.385, 6.061], [6.057, 6.764, 10.387], [4.914, 4.502, 11.855], [10.125, 0.452, 6.01], [8.85, 5.644, 6.551], [0.771, 3.029, 10.454], [0.329, 9.528, 6.1], [2.248, 7.923, 9.722], [4.987, 1.571, 7.976], [8.834, 3.292, 9.577], [0.666, 6.09, 12.799], [9.874, 1.693, 6.982], [6.94, 0.364, 9.073], [7.483, 8.371, 14.312], [2.157, 7.042, 5.203], [3.915, 8.891, 16.819], [5.612, 4.955, 15.692], [2.244, 5.295, 10.265], [8.954, 6.484, 15.574], [5.635, 9.435, 7.393], [4.702, 1.822, 6.384], [6.578, 3.609, 8.278], [3.113, 8.473, 7.255], [9.802, 5.333, 12.42], [9.688, 1.102, 10.983], [1.97, 3.516, 8.29], [2.104, 3.739, 9.862], [10.328, 1.296, 8.467], [8.047, 4.34, 6.087], [6.207, 1.899, 8.98], [7.188, 3.207, 6.809], [5.518, 9.542, 5.779], [3.766, 1.886, 20.833], [10.765, 0.416, 22.226], [1.311, 7.965, 12.788], [7.261, 1.885, 20.838], [5.51, 4.373, 22.603], [5.516, 6.814, 22.654], [5.584, 5.813, 18.94], [5.517, 9.622, 22.6], [5.593, 0.498, 18.602], [6.648, 5.609, 16.788], [9.12, 8.486, 19.016], [3.728, 10.002, 18.55], [3.683, 1.088, 17.08], [10.643, 4.494, 18.535], [10.762, 4.413, 20.646], [10.76, 7.137, 20.841], [0.271, 9.664, 20.642], [8.993, 3.197, 18.981], [2.018, 9.62, 22.597], [5.358, 7.24, 17.358], [3.763, 4.414, 20.648], [3.942, 4.607, 18.534], [10.763, 1.888, 20.84], [7.179, 4.545, 18.532], [2.05, 8.595, 18.981], [3.764, 7.134, 20.844], [9.011, 4.373, 22.602], [10.673, 3.217, 16.984], [7.268, 7.133, 20.835], [1.739, 1.869, 17.042], [9.289, 7.198, 17.341], [0.29, 8.602, 16.883], [2.018, 1.561, 22.65], [3.766, 0.415, 22.225], [5.64, 1.895, 17.091], [9.01, 6.817, 22.661], [4.848, 6.318, 15.236], [7.28, 3.121, 17.064], [8.846, 5.665, 18.561], [3.77, 9.659, 20.643], [7.264, 5.667, 22.23], [9.012, 3.003, 21.128], [5.47, 3.178, 18.957], [10.09, 8.296, 14.103], [4.663, 3.908, 16.62], [1.873, 0.622, 18.678], [7.262, 0.418, 22.229], [9.013, 8.253, 21.126], [5.383, 8.531, 18.988], [2.011, 4.369, 22.602], [9.018, 9.626, 22.594], [10.632, 0.601, 16.797], [8.955, 1.929, 17.192], [2.013, 8.25, 21.126], [8.582, 6.271, 13.032], [7.314, 0.528, 16.704], [3.491, 6.288, 17.654], [5.511, 1.566, 22.656], [5.513, 3.005, 21.128], [5.516, 8.251, 21.127], [2.007, 6.812, 22.656], [7.264, 9.663, 20.645], [10.759, 5.665, 22.232], [7.274, 9.777, 18.476], [2.109, 3.547, 18.73], [2.014, 3.003, 21.126], [3.761, 5.665, 22.233], [0.621, 6.139, 17.637], [9.012, 1.566, 22.655], [7.265, 4.411, 20.647], [10.741, 9.855, 18.531], [1.879, 1.431, 15.098], [8.962, 0.477, 18.69], [5.271, 5.782, 13.188], [7.099, 1.817, 13.26], [0.512, 9.798, 15.112], [2.012, 7.485, 17.33], [10.145, 0.437, 13.509], [3.039, 7.201, 12.007], [10.648, 2.276, 14.047], [6.625, 8.81, 12.525], [0.371, 9.238, 11.602], [7.964, 3.419, 14.014], [5.222, 1.585, 15.098], [8.01, 0.13, 14.381], [6.308, 4.369, 14.39], [5.509, 10.23, 13.495], [3.663, 10.334, 15.035], [7.282, 8.183, 17.249]]}, "run_times": ["melt and quench of 2 cells with the learned potential PET-MAD, 64 runs (161 atoms): 2,203 to 5,291 s each on 4 vCPUs (AMD EPYC, Intel Xeon).", "r²SCAN relaxation, 128 runs (161 atoms): 107 to 1,640 s each on 16 vCPUs (AMD EPYC, Intel Xeon).", "HSE06 single point, 4 runs (161 atoms): 355 to 599 s each on 16 vCPUs (AMD EPYC)."]}